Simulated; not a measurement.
{"formula": "SrFeGe", "space_group": "P4/nmm", "property": "band gap", "method": {"name": "HSE06, without phonons or spin–orbit coupling", "program": "dft", "known_error": "In our tests on 44 magnetic insulators of 3d metals, HSE06 missed the measured gap, mostly an edge of absorption, by 0.7 eV on average, and was usually too wide."}, "notes": ["Whether the gap is direct is judged in the zone of the magnetic cell, which is twice as large as the crystal's primitive cell and folds its bands.", "HSE06 can open a false gap in a magnetic chalcogenide, pnictide or intermetallic compound of V, Cr, Fe, Co or Ni that is really a metal, or make a real gap far too wide: in one of our tests three times the measured one.", "The remaining notes are on the crystal's structure and ground state.", "r²SCAN puts the magnetic metals Cr, Fe and Co too low in energy beside many of their compounds, so one that has been made can seem unstable, most of all where that element is among its competing phases.", "r²SCAN+rVV10 can give a metal moments that are too large, or that the real one lacks, and can choose the wrong order."], "caution": "The crystal's structure or ground state is in some doubt; see the notes after the results.", "structure": {"origin_choice": 2, "cell": {"a": 4.3, "c": 7.256}, "sites": [["Sr", "2c", 0.25, 0.25, 0.3251], ["Fe", "2a", 0.75, 0.25, 0], ["Ge", "2c", 0.25, 0.25, 0.8119]], "relaxed_in": "r²SCAN+rVV10", "starting_structure": "a guess, made by putting other elements into a known structure and scaling its cell"}, "values": {"band_gap_eV": 0.18, "gap_type": "indirect", "least_direct_gap_eV": 0.41}, "ground_state": {"method": "r²SCAN+rVV10", "program": "dft", "energy_above_hull_meV_per_atom": 168, "band_gap_eV": 0.0, "magnetic_order": "antiferromagnetic"}, "notes_on_the_results": {"notes": ["The remaining notes are on the crystal's structure and ground state.", "The crystal's relaxation moved far from the starting structure.", "The crystal's strongest bonds, judged by their lengths, formed layers before its relaxation, and now form a three-dimensional network.", "In its magnetic order, a distortion strains the crystal by up to 1.3%, which is averaged out in the structure that is given."]}, "run_times": {"this_property": ["HSE06 single point with band energies, 3 runs (12 atoms, 64 k-points, spin-polarised): from 50 s (bands at 7 k-points) to 56 s (bands at 5 k-points) on 16 vCPUs (AMD EPYC), summing to 2.6 min.", "HSE06 single point (12 atoms, 64 k-points, spin-polarised): 31 s on 16 vCPUs (AMD EPYC).", "Together these used 50 vCPU-minutes."]}}